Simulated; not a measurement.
{"formula": "C18H16BrNO2", "space_group": "P-1", "property": "refractive index and optical absorption", "method": {"name": "r²SCAN+rVV10 by independent particles, moved to HSE06's gap, without excitons, local fields, phonons or spin–orbit coupling", "program": "dft", "known_error": "In our tests on three crystals of molecules or rare-gas atoms the refractive index was 6 to 9% too high, partly because their relaxed cells are denser than the measured ones."}, "notes": ["Local fields, which are strong in a molecule or a molecular ion, would lower the index most along its bonds, and can halve the birefringence, though they hardly changed a carbonate's.", "The onsets rest on HSE06's gap, which is too narrow in such crystals, and leave out excitons, which lower a real edge and so take back much of that error, or reverse it. In our two tests, that gap lay 0.3 and 0.4 eV above the measured edge of absorption.", "Coordinates of k are in the reciprocal axes of the conventional cell.", "The remaining notes are on the crystal's structure and ground state.", "In a crystal of molecules, the gap in r²SCAN+rVV10 was typically 35 to 45% narrower than by G₀W₀ in our tests."], "values": {"refractive_index_at_long_wavelengths": 1.84, "electronic_permittivity": 3.38, "refractive_index_at_589_nm": 1.91, "refractive_index_at_589_nm_by_polarisation": {"at 28° from a": 1.72, "at 15° from b": 1.86, "at 46° from c": 2.12}, "birefringence_at_long_wavelengths": 0.327, "birefringence_at_589_nm": 0.391, "abbe_number": 16, "onset_of_direct_absorption_at_1_per_μm_eV": 3.74, "onset_above_band_gap_eV": 0.01, "onset_of_direct_absorption_at_10_per_μm_eV": 4.13, "direct_absorption_at_589_nm_per_μm": 0, "efficiency_of_an_ideal_solar_cell_0.5_μm_thick_by_direct_absorption_percent": 0.4}, "structure": {"cell": {"a": 4.597, "b": 11.519, "c": 15.169, "alpha": 67.42, "beta": 83.16, "gamma": 85.88}, "sites": [["C", "2i", 0.0174, 0.4146, 0.2291], ["C", "2i", 0.0191, 0.0339, 0.3434], ["C", "2i", 0.0494, 0.9824, 0.2002], ["C", "2i", 0.1572, 0.1117, 0.7507], ["C", "2i", 0.1386, 0.0573, 0.248], ["C", "2i", 0.1676, 0.0057, 0.1049], ["C", "2i", 0.1842, 0.0575, 0.6111], ["C", "2i", 0.2342, 0.5143, 0.7403], ["C", "2i", 0.2725, 0.1311, 0.6587], ["C", "2i", 0.2956, 0.6133, 0.324], ["C", "2i", 0.3385, 0.1537, 0.1976], ["C", "2i", 0.363, 0.4055, 0.8037], ["C", "2i", 0.3504, 0.5571, 0.6443], ["C", "2i", 0.3549, 0.7162, 0.9506], ["C", "2i", 0.3592, 0.1008, 0.0576], ["C", "2i", 0.4046, 0.6576, 0.228], ["C", "2i", 0.4176, 0.5044, 0.3886], ["C", "2i", 0.444, 0.1772, 0.1036], ["H", "2i", 0.0522, 0.5601, 0.9082], ["H", "2i", 0.0417, 0.6831, 0.7506], ["H", "2i", 0.0881, 0.0908, 0.3796], ["H", "2i", 0.1001, 0.9475, 0.0695], ["H", "2i", 0.1326, 0.5631, 0.0935], ["H", "2i", 0.1142, 0.6621, 0.3488], ["H", "2i", 0.207, 0.4136, 0.2665], ["H", "2i", 0.2262, 0.1677, 0.7876], ["H", "2i", 0.2804, 0.0731, 0.5387], ["H", "2i", 0.2812, 0.3681, 0.8791], ["H", "2i", 0.308, 0.4241, 0.1107], ["H", "2i", 0.3073, 0.7405, 0.1765], ["H", "2i", 0.3315, 0.4667, 0.4634], ["H", "2i", 0.4345, 0.2024, 0.6225], ["H", "2i", 0.413, 0.2094, 0.2338], ["H", "2i", 0.4454, 0.1205, 0.9839], ["O", "2i", 0.2078, 0.7152, 0.0259], ["O", "2i", 0.3521, 0.6295, 0.9177], ["N", "2i", 0.1059, 0.465, 0.1249], ["Br", "2i", 0.1877, 0.7054, 0.553]], "relaxed_in": "r²SCAN+rVV10", "starting_structure": "a measured one from the Crystallography Open Database"}, "ground_state": {"method": "r²SCAN+rVV10", "program": "dft", "energy_above_hull_meV_per_atom": 184, "magnetic_order": "none"}, "notes_on_the_results": {"notes": ["Every transition is moved up by 0.68 eV, which makes the least direct gap 3.74 eV, as in HSE06. That is also its band gap, to within 0.02 eV.", "The transition across r²SCAN+rVV10's least direct gap, at the zone-boundary point k = (0, 0.5, 0), is weak: its Kane energy 2|p|²/m is 0.45 eV, as a mean over polarisations. That is summed over the 2 transitions within about 0.03 eV of the lowest. The first transition at that point whose mean Kane energy is 1 eV or more lies 0.92 eV higher.", "Some polarisation reaches 1 per μm at 3.74 eV, and at 4.60 eV all of them do, a spread of 0.86 eV. The first polarisation lies at 40° from b and the last at 37° from a, 76° apart. In between, the strongest absorption falls back to 1.0 per μm, at 4.32 eV.", "Up to 11 eV, the mean ε₂, smoothed by 0.1 eV, has 6 peaks, of which the lowest in energy and the most prominent are 1.8 at 4.2 eV, 6.1 at 4.7 eV, 3.9 at 5.5 eV and 2.4 at 7.6 eV."]}, "run_times": {"this_property": ["HSE06 single point with band energies (76 atoms, 12 k-points, bands at 6 k-points): 49 s on 32 vCPUs (Intel Xeon).", "r²SCAN+rVV10 single point with independent-particle optics (76 atoms, 32 k-points, 292 bands, k·p interpolation between the k-points): 88 s on 16 vCPUs (Intel Xeon).", "r²SCAN+rVV10 single point with independent-particle optics (76 atoms, 32 k-points, 1 k-point for the optics, 105 empty bands): 34 s on 16 vCPUs (AMD EPYC).", "Together these used 59 vCPU-minutes."]}}